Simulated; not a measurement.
{"formula": "LuNbO4", "space_group": "C2/c", "property": "point defect", "of": {"defect": "Lu vacancy"}, "method": {"name": "HSE06 supercell at one k-point, with the atoms held where r²SCAN left them after a search in PBEsol, and corrected for its size", "program": "VASP 6.6.1, with our DFT code for the band gap and the permittivities, and pydefect 0.10.1 for the correction", "known_error": "This sort of defect wasn't checked systematically, but donors' levels deeper than 0.1 eV were 0.3 eV from measured ones on average, and anion vacancies' 0.5 eV."}, "notes": ["Charges from +3 to −3 were calculated, in a supercell of 60 atoms whose images lie 9.7 Å apart. There, at one mean-value k-point, away from Γ, VASP relaxed 47 defect structures with PBEsol, and then, with r²SCAN, the best at each charge that the defect held. A relaxation stops, often at its first step in the second functional, once it is predicted to gain under 4 meV more in the first or 8 meV in the second, and that gain is counted. One that runs out of steps may have up to 50 meV left. The size correction (after Kumagai and Oba) uses a static permittivity of 14 to 30 by axis.", "At a charge of −1 or above, the vacancy's holes can bond the anions around it in many ways. So further starting structures brought those anions together, or moved one towards the empty site. The most promising new structures, if any, were also relaxed in r²SCAN, and count where it finds them clearly lower. A still lower one isn't ruled out.", "Each charge's spin was chosen at a k-point that splits degenerate levels, and in PBEsol unless another came close there, so a higher one may be the true one. Only the nearest neighbours are listed, so longer bonds may be left out.", "The remaining notes are on the crystal's structure and ground state.", "In a wide-gap oxide of Ti, V, Nb, Ta, Mo or W, the gap in r²SCAN is typically 0 to 15% below the measured edge of absorption, by our tests."], "caution": "Some of these results are doubtful; see the notes after them.", "values": {"host_band_gap_eV": 5.23, "stable_charges": [3, 2, 1, 0, -1, -3], "transition_levels": [{"charges": "+3/+2", "above_valence_band_eV": 0.34, "below_conduction_band_eV": 4.88}, {"charges": "+2/+1", "above_valence_band_eV": 1.18, "below_conduction_band_eV": 4.05}, {"charges": "+1/0", "above_valence_band_eV": 1.18, "below_conduction_band_eV": 4.05}, {"charges": "0/-1", "above_valence_band_eV": 1.38, "below_conduction_band_eV": 3.85}, {"charges": "-1/-3", "above_valence_band_eV": 1.42, "below_conduction_band_eV": 3.81}]}, "structure": {"cell": {"a": 7.014, "b": 10.833, "c": 5.054, "beta": 132.17}, "sites": [["Lu", "4e", 0, 0.1282, 0.25], ["Nb", "4e", 0, 0.6097, 0.25], ["O", "8f", 0.1651, 0.2881, 0.6631], ["O", "8f", 0.2499, 0.0324, 0.793]], "relaxed_in": "r²SCAN", "starting_structure": "a calculated one from the Materials Project"}, "ground_state": {"method": "r²SCAN", "program": "our DFT code", "energy_above_hull_meV_per_atom": 0, "magnetic_order": "none"}, "notes_on_the_results": {"notes": ["VASP then ran HSE06 on six of the defect's structures and on the perfect cell, with the atoms held. Those are the states that were stable in r²SCAN or might become so. The valence-band top is the perfect cell's highest level, moved by r²SCAN's step from its k-point to the true top, and the gap of 5.2 eV is HSE06's by our DFT code.", "A hybrid can put a charge's structures and spins in another order than r²SCAN does, and tends to favour bonds between anions. So any other one that r²SCAN had relaxed was to be repeated too, if by r²SCAN's differences of energy it would come within 0.2 eV of being stable in HSE06, within 0.5 eV at a charge that HSE06 hadn't yet run, or within 0.8 eV where it has more such bonds than r²SCAN's choice. That added four runs, at a charge of +3, +1 and −1. By those, the charge of +3 comes out stable too.", "As the Fermi level rises through the gap, the defect's charge goes from +3 to +2, then +1, then 0, then −1, then −3. (+3/+2) lies 0.34 eV above the valence-band top and 4.88 eV below the conduction-band bottom. (+2/+1) lies 1.18 eV above the valence-band top and 4.05 eV below the conduction-band bottom. (+1/0) lies 1.18 eV above the valence-band top and 4.05 eV below the conduction-band bottom. (0/−1) lies 1.38 eV above the valence-band top and 3.85 eV below the conduction-band bottom. (−1/−3) lies 1.42 eV above the valence-band top and 3.81 eV below the conduction-band bottom. It takes more than one electron at once (negative U), and there the charge −2 lies 0.44 eV higher.", "Counting from the valence-band top, the study from r²SCAN's energies, in the same gap, has (+2/+1) at 1.12 eV; (+1/0) at 1.21 eV; (0/−1) at 1.30 eV; (−1/−3) at 1.33 eV.", "At a charge of −3, its 8 nearest O (at first 2.27 to 2.37 Å away) move about 0.15 Å outwards. At a charge of −1, one O atom nearby moves 1.0 Å, and then has 1 O at 1.47 Å. At a charge of 0, with one unpaired electron and 90% of the atoms' spin on two O, one O atom nearby moves 1.2 Å, and then has 1 O at 1.35 Å. At a charge of +1, with two unpaired electrons and 91% of the atoms' spin on two O, one O atom nearby moves 1.1 Å towards the site, and then has 1 O at 1.24 Å, while one other O atom moves 0.6 Å towards the site. At a charge of +2, with one unpaired electron and 74% of the atoms' spin on two O, one O atom nearby moves 2.8 Å, into the empty site, and then has 2 O at 1.35 to 1.39 Å. At a charge of +3, one O atom nearby moves 2.0 Å, into the empty site, and then has 2 O at 1.37 to 1.50 Å, while one other O atom moves 1.5 Å towards the site, and 4 atoms have between them formed 3 O–O bonds of 1.37 to 1.50 Å.", "At a charge of +1, HSE06 leaves a force of 2.4 eV/Å, net of any in the perfect cell, on an atom, so that state might gain up to some tenths of an eV by relaxing.", "The charges +1 and 0 are stable by 0.10 eV at most, which is within this method's error, so they may not all be stable. In such a compound of Nb, HSE06's gap may be too wide as well as too narrow, and the levels' depths err with it."]}, "run_times": {"this_property": ["Our DFT code, r²SCAN single point (12 atoms, 75 k-points): 7 s on 4 vCPUs (AMD EPYC).", "Our DFT code, HSE06 single point with band energies (12 atoms, 45 k-points, bands at 6 k-points): 54 s on 16 vCPUs (AMD EPYC).", "Our DFT code, r²SCAN single point with band energies (12 atoms, 128 k-points, bands at 4 k-points): 8 s on 4 vCPUs (AMD EPYC).", "Our DFT code, r²SCAN DFPT Γ-point phonons, permittivity and Born charges with their ground state (12 atoms, 75 k-points, further k-points of its own for the field's response): 22 s on 16 vCPUs (AMD EPYC).", "pydefect, finite-size charge corrections, 68 runs: 1 to 5 s each on 4 vCPUs, summing to 2.9 min.", "Its runs, timed or not, include those on the perfect crystal, and the semilocal search for the defect's structures."]}}